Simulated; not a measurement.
{"formula": "Ag2SiS3", "space_group": "Cmc2_1", "property": "Seebeck coefficient against doping and temperature", "of": {"carriers": "electrons"}, "method": {"name": "Boltzmann equation at a constant relaxation time, on HSE06's bands with spin–orbit coupling, as our own script fitted them to its levels and r²SCAN's", "program": "The DFT code and BoltzTraP2 26.3.1", "known_error": "In our only tests with gaps over 1 eV in r²SCAN, on three oxides and TiCoSb, whose gaps reach 2.2 eV, it fell short of all 14 measured coefficients, typically by a third."}, "notes": ["BoltzTraP2 interpolated the bands from 218 k-points that symmetry leaves distinct, and misses further points near the edges by about 1 meV.", "Each mass is that of one parabolic band with as many electrons and the same conductivity or Seebeck coefficient.", "The values without an axis are for grains of all orientations side by side.", "While one sign of carrier conducts, the coefficient depends on how the relaxation time changes with energy, and not on its length. The second set of values has scattering in proportion to the density of states, which in doped crystals missed measurements by more, nearly always falling short, and sometimes had the wrong sign.", "The highest power factor is sought among the dopings of 10¹⁷ to 10²¹ per cm³ that give the coefficient the carriers' own sign, and leave the Fermi level within 0.5 eV of the gap.", "Doping only moves the Fermi level in the static crystal's bands, which is crude at 10²¹ per cm³. Phonon drag and polarons are left out, and whether the crystal can be so doped or so heated isn't calculated.", "The remaining notes are on the crystal's structure and ground state.", "r²SCAN puts Cu's and Ag's filled d levels too high, so such a compound's gap is typically 0.6 to 1.1 eV too narrow, and can close."], "caution": "Some of these results are doubtful; see the notes after them.", "structure": {"cell": {"a": 11.546, "b": 7.055, "c": 6.28}, "sites": [["Ag", "8b", 0.1482, 0.1353, 0], ["Si", "4a", 0, 0.3463, 0.472], ["S", "4a", 0, 0.3707, 0.8288], ["S", "8b", 0.1537, 0.2077, 0.3953]], "relaxed_in": "r²SCAN", "starting_structure": "a calculated one from the Open Quantum Materials Database"}, "values": {"net_doping_per_cm3": [1e+18, 1e+19, 1e+20, 1e+21], "seebeck_coefficient_microvolt_per_K": {"300 K": [-319, -141, -39, null], "600 K": [-410, -220, -76, null], "900 K": [-467, -273, -112, null]}, "seebeck_coefficient_with_scattering_by_density_of_states_microvolt_per_K": {"300 K": [-269, -101, -17, null], "600 K": [-357, -169, -36, null], "900 K": [-408, -215, -56, null]}, "seebeck_coefficient_by_axis_microvolt_per_K": {"a": {"300 K": [-318, -140, -36, null], "600 K": [-408, -217, -71, null], "900 K": [-462, -268, -105, null]}, "b": {"300 K": [-320, -141, -38, null], "600 K": [-410, -220, -75, null], "900 K": [-466, -272, -110, null]}, "c": {"300 K": [-320, -141, -40, null], "600 K": [-412, -221, -79, null], "900 K": [-470, -276, -117, null]}}, "conductivity_over_relaxation_time_1e18_per_ohm_m_s": {"300 K": [0.11, 1.1, 8.9, null], "600 K": [0.1, 1.0, 8.7, null], "900 K": [0.095, 0.94, 8.1, null]}, "conductivity_over_relaxation_time_by_axis_1e18_per_ohm_m_s": {"a": {"300 K": [0.079, 0.77, 6.1, null], "600 K": [0.074, 0.72, 5.9, null], "900 K": [0.067, 0.66, 5.4, null]}, "b": {"300 K": [0.1, 1.0, 8.4, null], "600 K": [0.097, 0.95, 8.1, null], "900 K": [0.09, 0.89, 7.6, null]}, "c": {"300 K": [0.15, 1.4, 12, null], "600 K": [0.14, 1.4, 12, null], "900 K": [0.13, 1.3, 11, null]}}, "fermi_level_above_the_conduction_band_bottom_eV": {"300 K": [-0.03, 0.05, 0.27, null], "600 K": [-0.12, 0.02, 0.26, null], "900 K": [-0.23, -0.04, 0.24, null]}, "conductivity_mass_in_electron_masses": {"300 K": [0.26, 0.27, 0.32, null], "600 K": [0.27, 0.28, 0.33, null], "900 K": [0.3, 0.3, 0.35, null]}, "seebeck_mass_in_electron_masses": {"300 K": [0.26, 0.26, 0.28, null], "600 K": [0.26, 0.26, 0.28, null], "900 K": [0.27, 0.27, 0.3, null]}, "highest_power_factor_over_relaxation_time_1e10_W_per_m_K2_s": {"300 K": 2.1, "600 K": 5.7, "900 K": 10}, "doping_at_that_power_factor_per_cm3": {"300 K": 1e+19, "600 K": 3e+19, "900 K": 7e+19}, "seebeck_coefficient_at_that_power_factor_microvolt_per_K": {"300 K": -136, "600 K": -134, "900 K": -136}, "gap_of_these_bands_eV": 2.35}, "ground_state": {"method": "r²SCAN", "program": "dft", "energy_above_hull_meV_per_atom": 12, "magnetic_order": "none"}, "notes_on_the_results": {"notes": ["The bands are r²SCAN's, corrected by a fit to HSE06's own levels at 38 k-points. Near the edges the fit misses a point that is left out of it by about 2 meV, on average.", "The bands have a gap of 2.35 eV, against a gap of 1.68 eV in r²SCAN with spin–orbit coupling.", "Within 0.3 eV of their bottom, the conduction bands have minima at Γ (one valley).", "A null Seebeck coefficient at one doping is where the Fermi level would lie over 0.5 eV beyond the gap, which wasn't calculated.", "The remaining notes are on the crystal's structure and ground state.", "Another structure of this formula, one from the Materials Project in space group P2_1/c, lies 9 meV per atom below the crystal."]}, "run_times": {"this_property": ["r²SCAN+SOC single point with band energies, 7 runs (12 atoms, 36 k-points): from 9 s (bands at 8 k-points) to 47 s (bands at 115 k-points) on 16 vCPUs (AMD EPYC), summing to 2.3 min.", "Gaussian-process model of a hybrid's correction to the bands, 3 runs: 1 to 2 s each on 4 vCPUs (AMD EPYC), summing to 5 s.", "HSE06+SOC single point with band energies, 3 runs (12 atoms, 3×3×3 k-mesh, light settings): from 99 s (bands at 9 k-points) to 2.1 min (bands at 12 k-points) on 16 vCPUs (AMD EPYC), summing to 5.5 min.", "BoltzTraP2, band interpolation and Boltzmann transport (12 atoms, 16 bands, 218 irreducible k-points): 11 s on 4 vCPUs (AMD EPYC).", "BoltzTraP2, band interpolation and search for valleys (12 atoms, 16 bands, 218 irreducible k-points): 8 s on 4 vCPUs (AMD EPYC).", "Together these used 2.1 vCPU-hours."]}}